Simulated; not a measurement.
{"material": "amorphous As₃₃Ge₃₂Te₃₅", "family": "selector and phase-change alloys", "design": {"base": "Te", "second": "As", "second_percent": 33, "third": "Ge", "third_percent": 32, "fourth": null, "fourth_percent": 0}, "nominal_atomic_percent": {"As": 33.0, "Ge": 32.0, "Te": 35.0}, "method": "A learned potential (a NEP) cooled 6 melts of about 100 atoms (starting temperature 1200 K) at 0.7 K/ps, under 0.3 GPa, and another, PET-MAD, annealed them. r²SCAN+rVV10 then relaxed each glass's atoms and volume at 0 K. The melts were cooled under a load, which was chosen to bring six trial glasses near their measured densities. So fast a quench leaves more disorder than a real glass has, and the composition may really crystallise or unmix. The cells were relaxed in r²SCAN+rVV10 at one k-point, without spin, first by VASP and then more tightly by our DFT code, which moved a cell's atoms by up to 0.17 Å. The density, the neighbours, the spectrum and HSE06's levels are our DFT code's, of the cells as it left them. The moduli, the formation energy and any dielectric constant are VASP's, of the cells as VASP had left them. A cell counts as relaxed if no force is over 0.15 eV/Å. A learned potential proposes how the ions follow a strain or a field, and directions in which it slides are pinned. That can leave one cell's modulus a fifth too high. The moduli are Voigt's averages, an upper bound. Neighbours are counted within 0.4 Å of the sum of their covalent radii but not across four-membered rings, and their means are over the atoms. The mean bond length averages each kind of bond's median. The formation energy is from the elements' crystals and molecules, whose runs had their own cutoff and k-meshes, with no correction. The electrons' responses are plain r²SCAN's. The spectrum is our DFT code's, of independent electrons on a 2×2×2 mesh, with the empty bands raised by HSE06's shift. Tauc's line is fitted where α is 100,000 to 400,000 per cm. The index is at 1550 nm, from that spectrum alone. The index leaves out the defects' absorption, below the Tauc gap or under 0.25 eV in r²SCAN. A nearly gapless cell's index can be a fifth from the others'. In plain r²SCAN the mean gap of the cells is 0.47 eV at Γ, but 0.23 eV on the spectrum's mesh, so a gap at Γ can overstate a cell's band gap.", "check_against_measurements": {"summary": "Against measurements on chalcogenide films and glasses, this method's mean error, and its root-mean-square error in a change, were: density 3% low and 4% (32 cases, and 1 with no value); Young's modulus 14% low and 20% (32 cases); index 7% high and 11% (18 cases); dielectric constant κ 4% high and 24% (8 cases, and 2 with no value); Tauc gap 22% low and 29% (27 cases). Over amorphous materials of all sorts, they were 1% high and 2% for 50 bond lengths, and 1% high and 13% for 53 coordination numbers. Between like materials the Tauc gap did no better than predicting no change. There were too few cases to judge dielectric constant κ. No formation energy or thermal conductivity was compared. The check didn't have our DFT code's relaxation, spectra and levels, so the errors with those are untested.", "properties": {"density": {"bar": "met", "least_change_taken_as_resolved": "10%"}, "Young's modulus": {"bar": "missed, with an error in a change of 20%, against a bar of 13% and 44% for predicting no change", "least_change_taken_as_resolved": "22%"}, "refractive index": {"bar": "missed, with an error in a change of 11%, against a bar of 3.5% and 22% for predicting no change", "least_change_taken_as_resolved": "13%"}, "mean bond length": {"bar": "missed, with an error in a change of 2.7% among films, against a bar of 2% and 22% for predicting no change", "least_change_taken_as_resolved": "4%"}, "mean coordination number": {"bar": "missed, with an error in a change of 13% (15% among films), against a bar of 10% and 69% for predicting no change", "least_change_taken_as_resolved": "17%"}}, "failed": {"Tauc gap, between like materials": "an error in a change of 29%, against a bar of 9% and 24% for predicting no change"}}, "density_g_per_cm3": {"mean": 5.294, "standard_error": 0.031, "cells": 6}, "youngs_modulus_gpa": null, "refractive_index": {"mean": 4.434, "standard_error": 0.075, "cells": 6}, "tauc_gap_ev": {"mean": 0.478, "standard_error": 0.033, "cells": 6}, "mean_coordination": {"mean": 3.0, "standard_error": 0.011, "cells": 6}, "mean_bond_length_angstrom": {"mean": 2.578, "standard_error": 0.004, "cells": 6}, "formation_energy_ev_per_atom": {"mean": 0.086, "standard_error": 0.003, "cells": 6}, "reuss_lower_bound_on_youngs_modulus_gpa": null, "neighbours": {"As": {"As": {"number": 1.313, "median_distance_angstrom": 2.488}, "Ge": {"number": 1.237, "median_distance_angstrom": 2.484}, "Te": {"number": 0.505, "median_distance_angstrom": 2.647}}, "Ge": {"As": {"number": 1.276, "median_distance_angstrom": 2.484}, "Ge": {"number": 0.656, "median_distance_angstrom": 2.518}, "Te": {"number": 1.849, "median_distance_angstrom": 2.661}}, "Te": {"As": {"number": 0.476, "median_distance_angstrom": 2.647}, "Ge": {"number": 1.69, "median_distance_angstrom": 2.661}, "Te": {"number": 0.067, "median_distance_angstrom": 2.887}}}, "spectrum": {"note": "Near and below the gap it includes the defect states that so fast a quench leaves. There one cell's transition can dominate, and so coarse a mesh can exaggerate it. Points that those lowest transitions dominate are left out.", "photon_energy_ev": [1.0, 1.5, 2.0, 2.5, 3.0, 3.5], "epsilon_2": [7.498, 10.689, 13.437, 14.713, 15.314, 15.107]}, "each_cells_hse06_gap_between_levels_at_gamma_ev": [0.985, 0.601, 0.553, 0.615, 0.684, 0.746], "hse06_shift_of_the_spectrum_ev": 0.275, "each_cells_refractive_index": [4.707, 4.303, 4.476, 4.335, 4.231, 4.592], "notes_on_the_results": {"why_null": "Values of youngs_modulus_gpa and reuss_lower_bound_on_youngs_modulus_gpa that aren't known to be sound are left out.", "remarks": ["Cell 1 gave no response to a field. The electrons didn't reach self-consistency.", "Cell 2 gave no response to a field. As VASP had left it, its gap in r²SCAN is under 0.25 eV, which is too narrow for a finite field.", "Cell 3 gave no response to a field. As VASP had left it, its gap in r²SCAN is under 0.25 eV on the spectrum's finer mesh, which is too narrow for a finite field, and its response is left out.", "Cell 4 gave no response to a field. As VASP had left it, its gap in r²SCAN is under 0.25 eV, which is too narrow for a finite field.", "HSE06's highest filled and lowest empty levels at Γ may be a defect's.", "HSE06's shift is how much further apart it puts the six levels on each side of the gap, on average, than r²SCAN does.", "Tauc's line is fitted to the cells' mean r²SCAN spectrum of independent electrons, raised by HSE06's shift, where α is 100,000 to 400,000 cm⁻¹.", "The cells that have a spectrum have a mean density of 5.294 g/cm³.", "These cells' mean spectrum absorbs at the index's wavelength (α is about 60,000 cm⁻¹), so that figure is the real part."]}, "run_times": ["melt and quench on a learned NEP in LAMMPS, and an anneal on PET-MAD-S 1.6, 6 runs (97 to 103 atoms): 921 to 1,057 s each on 4 vCPUs (AMD EPYC, Intel Xeon).", "r²SCAN+rVV10 relaxation in our DFT code, 6 runs (97 to 103 atoms): 63 to 108 s each on 8 vCPUs (AMD EPYC).", "r²SCAN optical spectrum and HSE06 levels in our DFT code, 6 runs (97 to 103 atoms): 92 to 187 s each on 16 vCPUs (AMD EPYC, Intel Xeon)."]}